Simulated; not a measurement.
{"series": "Responses to fields and strains: Al0.75Sc0.25N with n Y on cation sites, in a cell of 48 formula units, as a film at +3% strain", "what_changes": "the number n", "about": "These values are gathered from the members' own records, and the series may have further members that aren't given here. A pair of members is compared in the methods that have both. The methods disagree on it if two put it in opposite orders, each by more than any stated margin, and it's otherwise too close to tell if one is within that margin. Signs are counted likewise. A percentage is null where the mean size is within the margin. Agreement between methods doesn't show that they're right.", "quantities": [{"quantity": "the wurtzite phase's static permittivity along c", "methods_and_checks": ["DFT, for one domain at 0 K, from structures that the learned potential PET-MAD proposed. Each functional has its own relaxations. Against measurements, the static permittivity of stress-free cells in r²SCAN+rVV10 had errors of −35 to +15% (9 values) in AlN and its alloys."], "members": [{"member": "n = 0 (Al36Sc12N48)", "r²SCAN+rVV10": 14.26, "r²SCAN": 14.21, "PBEsol": 15.72, "LDA": 15.54}, {"member": "n = 4 (Al32Sc12Y4N48)", "r²SCAN+rVV10": 15.81, "r²SCAN": 15.81, "PBEsol": 17.52, "LDA": 17.27}, {"member": "n = 8 (Al28Sc12Y8N48)", "r²SCAN+rVV10": 17.16, "r²SCAN": 17.04, "PBEsol": 19.65, "LDA": 19.71}], "agreement": {"margin": 0.05, "all methods": {"on_each_member's_sign": {"agree": 3, "disagree": 0}, "on_each_pair's_order": {"agree": 3, "disagree": 0}}, "r²SCAN against r²SCAN+rVV10": {"on_each_member's_sign": {"agree": 3, "disagree": 0}, "on_each_pair's_order": {"agree": 3, "disagree": 0}, "mean_difference": -0.0567, "mean_absolute_difference_as_percent_of_the_mean_size": 0.4, "mean_absolute_difference_in_changes_between_members_as_percent_of_their_mean_size": 4.1}, "PBEsol against r²SCAN+rVV10": {"on_each_member's_sign": {"agree": 3, "disagree": 0}, "on_each_pair's_order": {"agree": 3, "disagree": 0}, "mean_difference": 1.89, "mean_absolute_difference_as_percent_of_the_mean_size": 12.0, "mean_absolute_difference_in_changes_between_members_as_percent_of_their_mean_size": 35.5}, "LDA against r²SCAN+rVV10": {"on_each_member's_sign": {"agree": 3, "disagree": 0}, "on_each_pair's_order": {"agree": 3, "disagree": 0}, "mean_difference": 1.76, "mean_absolute_difference_as_percent_of_the_mean_size": 11.2, "mean_absolute_difference_in_changes_between_members_as_percent_of_their_mean_size": 43.8}}}, {"quantity": "the wurtzite phase's e33, in C/m²", "methods_and_checks": ["DFT, for one domain at 0 K, from structures that the learned potential PET-MAD proposed. Each functional has its own relaxations. Against measurements, the constants e of stress-free cells in r²SCAN+rVV10 had errors of −13 to +24% (14 values) in AlN and its alloys."], "members": [{"member": "n = 0 (Al36Sc12N48)", "r²SCAN+rVV10": 3.21, "r²SCAN": 3.11, "PBEsol": 3.52, "LDA": 3.68}, {"member": "n = 4 (Al32Sc12Y4N48)", "r²SCAN+rVV10": 3.23, "r²SCAN": 3.13, "PBEsol": 3.58, "LDA": 3.73}, {"member": "n = 8 (Al28Sc12Y8N48)", "r²SCAN+rVV10": 3.41, "r²SCAN": 3.28, "PBEsol": 3.9, "LDA": 4.12}], "agreement": {"margin": 0.015, "all methods": {"on_each_member's_sign": {"agree": 3, "disagree": 0}, "on_each_pair's_order": {"agree": 3, "disagree": 0}}, "r²SCAN against r²SCAN+rVV10": {"on_each_member's_sign": {"agree": 3, "disagree": 0}, "on_each_pair's_order": {"agree": 3, "disagree": 0}, "mean_difference": -0.11, "mean_absolute_difference_as_percent_of_the_mean_size": 3.4, "mean_absolute_difference_in_changes_between_members_as_percent_of_their_mean_size": 15.0}, "PBEsol against r²SCAN+rVV10": {"on_each_member's_sign": {"agree": 3, "disagree": 0}, "on_each_pair's_order": {"agree": 3, "disagree": 0}, "mean_difference": 0.383, "mean_absolute_difference_as_percent_of_the_mean_size": 11.7, "mean_absolute_difference_in_changes_between_members_as_percent_of_their_mean_size": 90.0}, "LDA against r²SCAN+rVV10": {"on_each_member's_sign": {"agree": 3, "disagree": 0}, "on_each_pair's_order": {"agree": 3, "disagree": 0}, "mean_difference": 0.56, "mean_absolute_difference_as_percent_of_the_mean_size": 17.1, "mean_absolute_difference_in_changes_between_members_as_percent_of_their_mean_size": 120.0}}}, {"quantity": "the wurtzite phase's d33 with its plane clamped, in pm/V", "methods_and_checks": ["DFT, for one domain at 0 K, from structures that the learned potential PET-MAD proposed. Each functional has its own relaxations. Against measurements, the constants d of stress-free cells in r²SCAN+rVV10 had errors of −22 to +28% (9 values) in AlN and its alloys."], "members": [{"member": "n = 0 (Al36Sc12N48)", "r²SCAN+rVV10": 18.36, "r²SCAN": 17.44, "PBEsol": 24.11, "LDA": 24.9}, {"member": "n = 4 (Al32Sc12Y4N48)", "r²SCAN+rVV10": 19.21, "r²SCAN": 18.32, "PBEsol": 25.61, "LDA": 26.17}, {"member": "n = 8 (Al28Sc12Y8N48)", "r²SCAN+rVV10": 22.26, "r²SCAN": 21.13, "PBEsol": 31.21, "LDA": 32.46}], "agreement": {"margin": 0.05, "all methods": {"on_each_member's_sign": {"agree": 3, "disagree": 0}, "on_each_pair's_order": {"agree": 3, "disagree": 0}}, "r²SCAN against r²SCAN+rVV10": {"on_each_member's_sign": {"agree": 3, "disagree": 0}, "on_each_pair's_order": {"agree": 3, "disagree": 0}, "mean_difference": -0.98, "mean_absolute_difference_as_percent_of_the_mean_size": 4.9, "mean_absolute_difference_in_changes_between_members_as_percent_of_their_mean_size": 6.2}, "PBEsol against r²SCAN+rVV10": {"on_each_member's_sign": {"agree": 3, "disagree": 0}, "on_each_pair's_order": {"agree": 3, "disagree": 0}, "mean_difference": 7.03, "mean_absolute_difference_as_percent_of_the_mean_size": 35.3, "mean_absolute_difference_in_changes_between_members_as_percent_of_their_mean_size": 82.1}, "LDA against r²SCAN+rVV10": {"on_each_member's_sign": {"agree": 3, "disagree": 0}, "on_each_pair's_order": {"agree": 3, "disagree": 0}, "mean_difference": 7.9, "mean_absolute_difference_as_percent_of_the_mean_size": 39.6, "mean_absolute_difference_in_changes_between_members_as_percent_of_their_mean_size": 93.8}}}, {"quantity": "the wurtzite phase's thickness coupling kt², in %", "methods_and_checks": ["DFT, for one domain at 0 K, from structures that the learned potential PET-MAD proposed. Each functional has its own relaxations. Against measurements, the coupling of stress-free cells in r²SCAN+rVV10 had errors of −4 to +94% (7 values) in AlN and its alloys."], "members": [{"member": "n = 0 (Al36Sc12N48)", "r²SCAN+rVV10": 31.8, "r²SCAN": 30.1, "PBEsol": 37.9, "LDA": 40.0}, {"member": "n = 4 (Al32Sc12Y4N48)", "r²SCAN+rVV10": 30.7, "r²SCAN": 29.0, "PBEsol": 37.1, "LDA": 39.0}, {"member": "n = 8 (Al28Sc12Y8N48)", "r²SCAN+rVV10": 33.3, "r²SCAN": 31.5, "PBEsol": 41.2, "LDA": 43.4}], "agreement": {"margin": 0.15, "all methods": {"on_each_member's_sign": {"agree": 3, "disagree": 0}, "on_each_pair's_order": {"agree": 3, "disagree": 0}}, "r²SCAN against r²SCAN+rVV10": {"on_each_member's_sign": {"agree": 3, "disagree": 0}, "on_each_pair's_order": {"agree": 3, "disagree": 0}, "mean_difference": -1.73, "mean_absolute_difference_as_percent_of_the_mean_size": 5.4, "mean_absolute_difference_in_changes_between_members_as_percent_of_their_mean_size": 3.8}, "PBEsol against r²SCAN+rVV10": {"on_each_member's_sign": {"agree": 3, "disagree": 0}, "on_each_pair's_order": {"agree": 3, "disagree": 0}, "mean_difference": 6.8, "mean_absolute_difference_as_percent_of_the_mean_size": 21.3, "mean_absolute_difference_in_changes_between_members_as_percent_of_their_mean_size": 69.2}, "LDA against r²SCAN+rVV10": {"on_each_member's_sign": {"agree": 3, "disagree": 0}, "on_each_pair's_order": {"agree": 3, "disagree": 0}, "mean_difference": 8.87, "mean_absolute_difference_as_percent_of_the_mean_size": 27.8, "mean_absolute_difference_in_changes_between_members_as_percent_of_their_mean_size": 73.1}}}, {"quantity": "the wurtzite phase's C33, in GPa", "methods_and_checks": ["DFT, for one domain at 0 K, from structures that the learned potential PET-MAD proposed. Each functional has its own relaxations. Against measurements, the stiffness of stress-free cells in r²SCAN+rVV10 had errors of −16 to +14% (19 values) in AlN and its alloys."], "members": [{"member": "n = 0 (Al36Sc12N48)", "r²SCAN+rVV10": 175.0, "r²SCAN": 178.0, "PBEsol": 146.0, "LDA": 148.0}, {"member": "n = 4 (Al32Sc12Y4N48)", "r²SCAN+rVV10": 168.0, "r²SCAN": 171.0, "PBEsol": 140.0, "LDA": 143.0}, {"member": "n = 8 (Al28Sc12Y8N48)", "r²SCAN+rVV10": 153.0, "r²SCAN": 155.0, "PBEsol": 125.0, "LDA": 127.0}], "agreement": {"margin": 1.5, "all methods": {"on_each_member's_sign": {"agree": 3, "disagree": 0}, "on_each_pair's_order": {"agree": 3, "disagree": 0}}, "r²SCAN against r²SCAN+rVV10": {"on_each_member's_sign": {"agree": 3, "disagree": 0}, "on_each_pair's_order": {"agree": 3, "disagree": 0}, "mean_difference": 2.67, "mean_absolute_difference_as_percent_of_the_mean_size": 1.6, "mean_absolute_difference_in_changes_between_members_as_percent_of_their_mean_size": 4.5}, "PBEsol against r²SCAN+rVV10": {"on_each_member's_sign": {"agree": 3, "disagree": 0}, "on_each_pair's_order": {"agree": 3, "disagree": 0}, "mean_difference": -28.3, "mean_absolute_difference_as_percent_of_the_mean_size": 17.1, "mean_absolute_difference_in_changes_between_members_as_percent_of_their_mean_size": 4.5}, "LDA against r²SCAN+rVV10": {"on_each_member's_sign": {"agree": 3, "disagree": 0}, "on_each_pair's_order": {"agree": 3, "disagree": 0}, "mean_difference": -26.0, "mean_absolute_difference_as_percent_of_the_mean_size": 15.7, "mean_absolute_difference_in_changes_between_members_as_percent_of_their_mean_size": 9.1}}}]}